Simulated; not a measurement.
{"formula": "Sc2CuGa3", "space_group": "Fmmm", "property": "optical response and colour of a metal", "method": {"name": "r²SCAN", "program": "dft", "known_error": "In our tests on 21 metals, its reflectance near 633 nm missed the measured one by 4 percentage points in the median, but by 19 to 28 in copper, TiN and AuAl₂, and in an earlier test by 38 in VN."}, "notes": ["The spectrum is that of independent particles, without local fields or spin–orbit coupling. The free electrons' damping isn't calculated, but taken as 0.1 eV. The transitions between bands are smeared by 0.1 eV, and their lifetimes, which would smooth peaks and dips, are left out.", "A reflectance is a flat surface's at normal incidence, and the colour is that of its mirror reflection in daylight. They and ε are means over polarisations. The film is free-standing and has that mean ε, and the sunlight is AM1.5G. The sphere is far smaller than the wavelength, and a value for a range is a mean over photon energy. The dip is the lowest clear local minimum from 390 to 750 nm, and its place is only rough.", "The lowest plasmon is taken as the first energy at which ε₁ rises through zero with an ε₂ under 2, or under 5 if that zero is sharp. The strongest peak of energy loss can lie far higher. Over 8 eV ε₁ often grazes zero, so the plasmon can be many eV wide, and another zero could have counted. Its energy hasn't been tested against measurement."], "caution": "The crystal's structure or ground state is in some doubt; see the notes after the results.", "values": {"unscreened_plasma_energy_of_free_electrons_eV": 4.33, "least_unscreened_plasma_energy_over_polarisations_eV": 3.9, "polarisation_of_plasmon_and_onset": "along a", "lowest_plasmon_eV": 14.34, "interband_onset_eV": null, "reflectance_percent": {"450 nm": 43, "550 nm": 46, "633 nm": 49, "650 nm": 50}, "permittivity_at_633_nm": {"ε1": 0.52, "ε2": 16}, "dip_in_reflectance": {"wavelength_nm": 480, "reflectance_percent": 42}, "interband_ε2": {"0.5 eV": 43, "0.75 eV": 19, "1 eV": 16, "1.25 eV": 19, "1.5 eV": 19, "2 eV": 15, "3 eV": 15, "5 eV": 12}, "colour_CIELAB": {"L*": 74, "a*": 3, "b*": 3, "C*": 4}, "sunlight_absorbed_by_an_opaque_piece_percent": 46, "daylight_through_a_10_nm_film_percent": 32, "width_of_hyperbolic_range_eV": 0.0, "absorption_of_a_small_sphere_in_water_um2_per_um3": {"400 to 700 nm": 15, "700 to 1350 nm": 6.5}, "mean_interband_ε2_from_800_to_2500_nm": 21}, "structure": {"cell": {"a": 6.571, "b": 8.463, "c": 14.695}, "sites": [["Sc", "8f", 0.25, 0.25, 0.25], ["Sc", "8g", 0.2471, 0, 0], ["Cu", "8i", 0, 0, 0.1678], ["Ga", "8i", 0, 0, 0.3308], ["Ga", "16m", 0, 0.2451, 0.085]], "relaxed_in": "r²SCAN", "starting_structure": "a calculated one from the Alexandria database"}, "ground_state": {"method": "r²SCAN", "program": "dft", "energy_above_hull_meV_per_atom": 27, "magnetic_order": "none", "kind_of_order_is_decided_in_this_method": false}, "notes_on_the_results": {"notes": ["The free electrons' plasma energy is 4.33 eV (4.8 along a, 3.9 along b and 4.3 along c). The plasmon is given for light polarised along a, where the crystal conducts best. That polarisation's ε₁ first rises through zero at 2.42 eV, but with an ε₂ of 10 that is too damped to count as a plasmon. The lowest zero that is sharp, or has little loss, is the plasmon at 14.34 eV.", "Up to 8 eV, the mean ε₂ of the transitions between bands has a local peak of 16 at 3.4 eV. For light polarised along a, the ε₂ of the transitions between bands is already over 1 at 0.3 eV, the lowest energy that is looked at, so no onset is given. A clear window, in which it stays under 1 just above the plasmon, is looked for only where the plasmon lies under 5 eV.", "At 633 nm, by axis, ε is −3.0 + 15i along a, 2.0 + 16i along b and 2.5 + 16i along c. Depending on the polarisation, it reflects 53% along a, 48% along b and 48% along c, a contrast of 6 points by the unrounded values.", "The absorption of a small sphere of it in water has no strong, clear peak between 0.5 and 5 eV, but rises to 46 μm² per μm³ by 5 eV. The sphere's plasmon needs ε₁ near −3.5 and a small ε₂.", "From 0.97 eV to 2.42 eV, ε₁ is negative for one polarisation and positive for another, and that is the widest of several such stretches. But to count as hyperbolic it has to be larger in size than ε₂ in both, and no such range is 0.05 eV wide. Within that stretch it comes nearest at 1.52 eV, where ε is −7.8 + 18i along a, 5.8 + 21i along b and 6.0 + 20i along c.", "The remaining notes are on the crystal's structure and ground state.", "The crystal lies 27 meV per atom above another structure of this formula, one built by analogy with a form of Lu₂CuGa₃, in space group P3m1.", "The magnetic order is undecided, since the lowest states are too close to rank with confidence."]}, "run_times": {"this_property": ["r²SCAN single point with independent-particle optics (12 atoms, 297 k-points, 163 bands, k·p interpolation between the k-points): 3.4 min on 4 vCPUs (AMD EPYC)."]}}